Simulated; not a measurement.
{"formula": "MnNi", "space_group": "Pm-3m", "property": "a calculation that gave no result", "of": {"calculation": "a search for hops in a learned potential", "settings": {"ion": "Mn", "by": "vacancy"}}, "method": {"name": "a search for hops in a learned potential, for the crystal as relaxed in r²SCAN", "program": "UPET 0.3.1, and the DFT code"}, "notes": ["The remaining notes are on the crystal's structure and ground state.", "r²SCAN can give a metal moments that are too large, or that the real one lacks, and can choose the wrong order.", "r²SCAN's large moments on Mn made several metals' volumes over 5% too large in our tests."], "structure": {"cell": {"a": 2.921}, "sites": [["Mn", "1a", 0, 0, 0], ["Ni", "1b", 0.5, 0.5, 0.5]], "relaxed_in": "r²SCAN", "starting_structure": "a calculated one from the Materials Project"}, "ground_state": {"method": "r²SCAN", "program": "dft", "energy_above_hull_meV_per_atom": 0, "magnetic_order": "ferromagnetic"}, "notes_on_the_results": {"notes": ["No barrier is given for Mn by vacancies, since the lowest path that was found between Mn's own sites needs a hop of 2.92 Å, while Ni's lie 2.53 Å from them, so that a cycle of jumps through those, which isn't tried, may be lower. So DFT had no sound path to calculate. The search ran in the learned potential PET-OMat, in a supercell of 54 atoms that repeats every 8.8 Å, with the crystal's lattice held. The vacancy and its saddles were then relaxed again in a cell of 216 atoms (15.2 Å), whose energies are given. Energies are counted from the vacancy's lowest form. The lowest hop is one of 2.92 Å along ⟨100⟩, with its saddle at 1.43 eV. Of 2 candidate hops, 1 was followed to a saddle. As the potential relaxes them, without DFT, the hops that it followed to a saddle cross the crystal in all three directions at 1.43 eV, which fails a check and may be far off. That figure doesn't count as a value. Every barrier, place, length and energy here, but the perfect crystal's, comes from structures that the learned potential relaxed and DFT didn't. Within one search, any second potential only recalculates the energies, with no atom moved, and its figures aren't given here."]}, "run_times": {"this_calculation": ["The learned potential PET-OMat, relaxations and nudged elastic bands for a vacancy's hops, then single points of the smaller cell in MACE-MPA-0 (53 atoms, at least 1 path, minima and saddles relaxed again with 215 atoms): 54 s on 16 vCPUs (AMD EPYC)."]}}